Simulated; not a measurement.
{"formula": "BaCoAm2S5", "space_group": "I4/mcm", "property": "band gap", "method": {"name": "HSE06, without phonons or spin–orbit coupling", "program": "our DFT code", "known_error": "We have no test on such magnets, and in our tests on four magnetic dioxides of actinides HSE06 missed the measured gap by 0.3 eV on average."}, "notes": ["With americium this gap may depend on the code: in our one test, of its diiodide, VASP's was 0.4 eV narrower than our DFT code's.", "HSE06 can open a false gap in a magnetic chalcogenide, pnictide or intermetallic compound of V, Cr, Fe, Co or Ni that is really a metal, or make a real gap far too wide: in one of our tests three times the measured one.", "HSE06 with spin–orbit coupling isn't set up here for magnets.", "Spin–orbit coupling, which is left out, splits a partly filled f shell, and may change this gap markedly.", "Coordinates of k are in the reciprocal axes of the conventional cell.", "The remaining notes are on the crystal's structure and ground state.", "Nearly all the compounds of Am from which the hull is built are copies of like elements' compounds, so a missing competing phase is likelier than usual.", "A partly filled 5f shell has several states in r²SCAN, and a calculation can end in one that is up to 0.1 eV per atom above the lowest, with another gap and another ranking of the magnetic orders. In our tests against measurement, r²SCAN bound trivalent americium too weakly, by about 0.8 eV for each Am atom, and tetravalent by 0.4. So it can make americium divalent where it really isn't.", "The ground state's moments on americium are the spins alone, without the orbital moments that spin–orbit coupling brings. In trivalent americium, the usual kind, the orbital moment cancels the spin, so americium may really have no moment.", "r²SCAN puts the filled 5f levels of americium too high and the empty ones too low, which can close a gap, and then makes its magnetic order unreliable.", "Without a U, r²SCAN can turn an insulating sulfide or selenide with moments into a metal, as r²SCAN did GaV₄S₈ in our tests, though most such metals had no gap in HSE06 either.", "r²SCAN can give a metal moments that are too large, or that the real one lacks, and can choose the wrong order."], "values": {"band_gap_eV": 1.15, "gap_type": "direct", "valence_top_at": "zone-boundary point k = (0.5, 0.5, 0)", "conduction_bottom_at": "zone-boundary point k = (0.5, 0.5, 0)", "least_direct_gap_eV": 1.15, "band_gap_with_spin_orbit_eV": null}, "structure": {"cell": {"a": 7.774, "c": 13.421}, "sites": [["Ba", "4a", 0, 0, 0.25], ["Co", "4b", 0, 0.5, 0.25], ["Am", "8h", 0.1621, 0.6621, 0], ["S", "4c", 0, 0, 0], ["S", "16l", 0.1476, 0.6476, 0.3642]], "relaxed_in": "r²SCAN", "starting_structure": "a guess, made by putting other elements into another crystal's structure, with its cell estimated from like compounds, by learned potentials and a fit to DFT's volumes"}, "ground_state": {"method": "r²SCAN", "program": "our DFT code", "energy_above_hull_meV_per_atom": 25, "band_gap_eV": 0.0, "band_gap_with_spin_orbit_eV": 0.0, "magnetic_order": "ferrimagnetic"}, "notes_on_the_results": {"notes": ["Both edges belong to the majority spin.", "The structure was relaxed as a metal's, since r²SCAN leaves it no gap."]}, "run_times": {"this_property": ["Our DFT code, HSE06 single point with band energies, 2 runs (18 atoms, 75 k-points, bands at 10 k-points, spin-polarised): 11 to 25 min each on 32 vCPUs (Intel Xeon).", "Our DFT code, PBEsol+U single point, 2 runs (18 atoms, 2×2×2 k-mesh, spin-polarised): 26 s to 4.1 min each on 4 vCPUs (Intel Xeon).", "Our DFT code, PBEsol+U search for the lowest filling of the orbitals (18 atoms, 2×2×2 k-mesh, spin-polarised, light settings): 3.7 min on 4 vCPUs (Intel Xeon).", "Together these used 19 vCPU-hours."]}}